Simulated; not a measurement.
{"formula": "CaTi2Sb2O", "space_group": "P4/mmm", "property": "Mössbauer parameters", "of": {"nucleus": "121Sb"}, "method": {"name": "r²SCAN", "program": "dft", "known_error": "In our tests its isomer shifts missed 16 measured ones by 0.5 mm/s on average, and its quadrupole couplings missed 83 measured ones of various elements, three of them Sb's, by 10% in the median."}, "notes": ["The parameters are for atoms at rest. Velocities are for the γ ray of 37.13 keV. The coupling is eQVzz, for the ground level's tabulated quadrupole moment Q of −543 mb (Stone, IAEA, INDC(NDS)-0833, 2021).", "The hyperfine field rests on the calculated magnetic order, leaves out its orbital and dipolar parts, and isn't given as a value. At Sb in Pd₂MnSb it was 15% too large (Phys. Rev. C 13, OSTI 7362589).", "The isomer shift is against InSb, from the density at the nucleus by a straight line that is fitted to the measured shifts of 16 sites. In our tests that line put InSb itself at +0.47 mm/s, and not at zero. How well it ranks similar crystals hasn't been tested.", "Spin–orbit coupling is left out, which can move the gradients at and beside Sb. In our tests it moved some heavy elements' by next to nothing, and Bi's in Bi₂Se₃ by over half.", "The gradients are those of the magnetic state, whose order, uneven filling of the orbitals or slight distortion can give a site a gradient or an asymmetry that the structure's symmetry forbids.", "A range runs over a site's atoms, which the magnetic state makes differ.", "The remaining notes are on the crystal's structure and ground state.", "r²SCAN can give a metal moments that are too large, or that the real one lacks, and can choose the wrong order."], "caution": "Some of these results are doubtful; see the notes after them.", "structure": {"cell": {"a": 4.056, "c": 7.747}, "sites": [["Ca", "1a", 0, 0, 0], ["Ti", "2e", 0, 0.5, 0.5], ["Sb", "2h", 0.5, 0.5, 0.2357], ["O", "1b", 0, 0, 0.5]], "relaxed_in": "r²SCAN", "starting_structure": "a calculated one, made by putting other elements into a structure from the Materials Project or the Crystallography Open Database and relaxing it with the learned potential PET-OMat"}, "values": {"sites": {"Sb": {"isomer_shift_mm_per_s": 0.64, "quadrupole_coupling_mm_per_s": {"from": -0.06, "to": 0.57}, "Vzz_1e21_V_per_m2": {"from": -1.29, "to": 0.15}, "asymmetry": 0, "Vzz_axis": "along c", "contact_hyperfine_field_T": null}}}, "ground_state": {"method": "r²SCAN", "program": "dft", "energy_above_hull_meV_per_atom": 49, "magnetic_order": "antiferromagnetic"}, "notes_on_the_results": {"notes": ["At Sb, a coarser mesh of k-points changes the quadrupole coupling by 0.05 mm/s.", "At Sb the calculation gives a contact hyperfine field of size 0.0 to 8.1 T.", "By Löwdin's projections, Sb's valence shell holds 1.64 s and 3.98 p electrons, of which the p orbital along the axis of Vzz holds 1.30 electrons, and the two across it 1.34 each on average. These counts move charge from anions to cations, so they compare only between sites with like neighbours, and to about 0.03 electron. In our tests an imbalance of under 0.2 electron followed the gradient poorly. In a few test crystals an s electron was worth about −19 mm/s of shift, and a p electron +1.", "The remaining notes are on the crystal's structure and ground state.", "In its magnetic order, a distortion shifts atoms by up to 0.03 Å, which is averaged out in the structure that is given.", "The ground state's bands, in r²SCAN, touch or overlap only slightly, and that functional can close a real gap."]}, "run_times": {"this_property": ["r²SCAN single point with electric field gradients, 2 runs (24 atoms, spin-polarised): 30 s (200 k-points) and 52 s (432 k-points) on 16 vCPUs (AMD EPYC).", "r²SCAN single point (24 atoms, 200 k-points, spin-polarised): 38 s on 16 vCPUs (AMD EPYC).", "Together these used 32 vCPU-minutes."]}}